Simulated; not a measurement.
{"formula": "Na2Ce(CO3)(PO4)", "space_group": "P2_1/m", "property": "magnetic ground state among collinear orders", "method": {"name": "r²SCAN+U (U = 1 eV on Ce)", "program": "dft", "known_error": "On oxides and halides of Ce and uranium we have tested it on only two measured magnets, which are too few to give its error."}, "notes": ["The moments are spins alone, and a site's is that within a sphere whose radius is about 0.4 of its atom's shortest bond.", "In our tests on UO₂, CeO₂ and CeF₃, the gap in r²SCAN+U was about 1 to 3 eV too narrow (against the measured gaps in Chen and Kaltsoyannis, J. Phys. Chem. C 126, 11426, 2022; Lukens et al., Chemical Science, 2023; and Itoh et al., Journal of Luminescence, 2009)."], "caution": "Some of these results are doubtful; see the notes after them.", "values": {"magnetic_order": "ferromagnetic", "kind_of_order_is_decided_in_this_method": false, "net_moment_μB_per_formula_unit": 1.0, "magnetisation_T": 0.068, "site_moments_μB": {"Ce": 0.95}, "list_of_orders": [{"order": "spins opposed in half of the Ce–Ce pairs at 4.55 Å, half at 4.98 Å, none at 5.19 Å and half at 8.60 Å", "energy_meV_per_magnetic_atom": -0.8}, {"order": "spins opposed in half of the Ce–Ce pairs at 4.55 Å, half at 4.98 Å, all at 5.19 Å and half at 8.60 Å", "energy_meV_per_magnetic_atom": -0.7}, {"order": "spins opposed in none of the Ce–Ce pairs at 4.55 Å, all at 4.98 Å, all at 5.19 Å and all at 8.60 Å", "energy_meV_per_magnetic_atom": -0.6}, {"order": "spins opposed in none of the Ce–Ce pairs at 4.55 Å, all at 4.98 Å, all at 5.19 Å and none at 8.60 Å", "energy_meV_per_magnetic_atom": -0.5}, {"order": "parallel spins", "energy_meV_per_magnetic_atom": 0}]}, "structure": {"cell": {"a": 5.188, "b": 7.07, "c": 9.396, "beta": 89.35}, "sites": [["Na", "4f", 0.257, 0.0079, 0.1974], ["Ce", "2e", 0.2103, 0.25, 0.5979], ["C", "2e", 0.2337, 0.25, 0.904], ["P", "2e", 0.7175, 0.25, 0.4031], ["O", "2e", 0.0139, 0.25, 0.839], ["O", "2e", 0.2522, 0.25, 0.0368], ["O", "2e", 0.4349, 0.25, 0.3564], ["O", "2e", 0.4372, 0.25, 0.82], ["O", "2e", 0.7113, 0.25, 0.5694], ["O", "4f", 0.1315, 0.5742, 0.6458]], "relaxed_in": "r²SCAN+U (U = 1 eV on Ce)", "starting_structure": "a calculated one from the Materials Project"}, "ground_state": {"method": "r²SCAN+U", "program": "dft", "energy_above_hull_meV_per_atom": 56}, "notes_on_the_results": {"notes": ["By their coarse meshes of k-points, the list's energies can be several meV off.", "The lowest orders that were compared lie within 1 meV per magnetic atom of each other, so in this method the crystal would order only below about 10 K, if at all, unless other pairs of spins couple more strongly.", "The magnetic order is undecided, since the lowest states are too close to rank with confidence. One of them has opposed spins and no net moment, and the values are for another. The pairs that O bridges at over 140° are Ce–O–Ce at 5.19 Å (168°).", "This is the lowest state found from 11 collinear starts. The list's distances and energies, per Ce, are from rougher runs with fewer k-points, on the structure relaxed from parallel spins. With the full k-points, and relaxed only where that promised a gain, the best other state lies within 0.1 meV per Ce of it. In the rougher runs, an opposed order at −0.5 meV per Ce has a gap in r²SCAN+U that is 0.09 eV wider than parallel spins'. The list leaves out further states, from −0.5 up.", "The electrons with a U may settle in several states, and this is the lowest that a search found in this cell. The moment on Ce is the spin alone, without the orbital moment, which opposes the spin and is usually larger. A run that starts from free atoms' orbitals, with high parallel spins, ends instead in another insulating state. That lies 6 meV per atom above the lowest state that a search of the orbitals finds, with both on a starting guess that a learned potential had relaxed and DFT hadn't."]}}